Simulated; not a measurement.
{"formula": "TmCoC2", "space_group": "Amm2", "property": "optical response and colour of a metal", "method": {"name": "r²SCAN", "program": "our DFT code", "known_error": "In our tests on 21 metals, its reflectance near 633 nm missed the measured one by 4 percentage points in the median, but by 19 to 28 in copper, TiN and AuAl₂, and in an earlier test by 38 in VN."}, "notes": ["The spectrum is that of independent particles, without local fields or spin–orbit coupling. The free electrons' damping isn't calculated, but taken as 0.1 eV. The transitions between bands are smeared by 0.1 eV, and their lifetimes, which would smooth peaks and dips, are left out.", "A reflectance is a flat surface's at normal incidence, and the colour is that of its mirror reflection in daylight. They and ε are means over polarisations. The film is free-standing and has that mean ε, and the sunlight is AM1.5G. The sphere is far smaller than the wavelength, and a value for a range is a mean over photon energy. The dip is the lowest clear local minimum from 390 to 750 nm, and its place is only rough.", "The 4f electrons of Tm are held in the core, so every transition from or to them is missing.", "The lowest plasmon is taken as the first energy at which ε₁ rises through zero with an ε₂ under 2, or under 5 if that zero is sharp. The strongest peak of energy loss can lie far higher. Over 8 eV ε₁ often grazes zero, so the plasmon can be many eV wide, and another zero could have counted. Its energy hasn't been tested against measurement.", "The remaining notes are on the crystal's structure and ground state.", "Tm is calculated as trivalent, with its 4f electrons held in the core, so their moment and levels are left out. Its PAW file is pslibrary's, regenerated with an added f projector that was set by agreement with VASP."], "structure": {"cell": {"a": 3.467, "b": 4.45, "c": 5.921}, "sites": [["Tm", "2a", 0, 0, 0], ["Co", "2b", 0.5, 0, 0.384], ["C", "4e", 0.5, 0.1546, 0.693]], "relaxed_in": "r²SCAN", "starting_structure": "a calculated one from the Materials Project"}, "values": {"unscreened_plasma_energy_of_free_electrons_eV": 2.41, "least_unscreened_plasma_energy_over_polarisations_eV": 2.05, "polarisation_of_plasmon_and_onset": "along a", "lowest_plasmon_eV": 18.08, "interband_onset_eV": null, "reflectance_percent": {"450 nm": 39, "550 nm": 34, "633 nm": 39, "650 nm": 39}, "permittivity_at_633_nm": {"ε1": 6.3, "ε2": 14}, "dip_in_reflectance": {"wavelength_nm": 530, "reflectance_percent": 34}, "interband_ε2": {"0.5 eV": 19, "0.75 eV": 19, "1 eV": 11, "1.25 eV": 13, "1.5 eV": 12, "2 eV": 14, "3 eV": 12, "5 eV": 5.4}, "colour_CIELAB": {"L*": 66, "a*": 6, "b*": -4, "C*": 7}, "sunlight_absorbed_by_an_opaque_piece_percent": 56, "daylight_through_a_10_nm_film_percent": 38, "width_of_hyperbolic_range_eV": 0.57, "absorption_of_a_small_sphere_in_water_um2_per_um3": {"400 to 700 nm": 12, "700 to 1350 nm": 8.8}, "mean_interband_ε2_from_800_to_2500_nm": 15}, "ground_state": {"method": "r²SCAN", "program": "our DFT code", "energy_above_hull_meV_per_atom": 0, "magnetic_order_without_4f_moments": "none"}, "notes_on_the_results": {"notes": ["The free electrons' plasma energy is 2.41 eV (2.8 along a, 2.1 along b and 2.3 along c). The plasmon is given for light polarised along a, where the crystal conducts best. That polarisation's ε₁ first rises through zero at 0.42 eV, but with an ε₂ of 38 that is too damped to count as a plasmon. The lowest zero that is sharp, or has little loss, is the plasmon at 18.08 eV.", "Up to 8 eV, the mean ε₂ of the transitions between bands has local peaks of 25 at 0.6 eV, 15 at 1.9 eV, 12 at 3.0 eV and 7.1 at 6.1 eV. For light polarised along a, the ε₂ of the transitions between bands is already over 1 at 0.3 eV, the lowest energy that is looked at, so no onset is given. A clear window, in which it stays under 1 just above the plasmon, is looked for only where the plasmon lies under 5 eV.", "At 633 nm, by axis, ε is 2.6 + 3.3i along a, 12 + 21i along b and 3.8 + 19i along c. Depending on the polarisation, it reflects 17% along a, 50% along b and 49% along c, a contrast of 33 points.", "Between 0.5 and 5 eV, a small sphere of it in water absorbs with its most prominent peak at 4.76 eV, where its cross-section for each volume is 50 μm² per μm³ and ε is 0.55 + 6.4i for the polarisation that absorbs most. The sphere's plasmon needs ε₁ near −3.5 and a small ε₂.", "From 0.87 eV to 1.44 eV the crystal is hyperbolic: ε₁ is negative for one polarisation and positive for another, and in both larger in size than ε₂. The loss matters least at 1.24 eV, where ε is −9.5 + 6.7i along a, 22 + 15i along b and 16 + 18i along c. Its lower end is set by the negative ε₁, and just beyond it ε is −26 + 26i along a. Its upper end is set by the negative ε₁, and just beyond it ε is −3.8 + 3.9i along a."]}, "run_times": {"this_property": ["Our DFT code, r²SCAN single point with independent-particle optics (4 atoms, 1,344 k-points, 26 empty bands): 7.6 min on 4 vCPUs (AMD EPYC)."]}}